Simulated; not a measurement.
{"series": "Core levels of the products of the adsorption of F2 on NHx-ended nitrides", "what_changes": "the nitride", "about": "These values are gathered from the members' own records, and the series may have further members that aren't given here. A pair of members is compared in the methods that have both. The methods disagree on it if two put it in opposite orders, each by more than any stated margin, and it's otherwise too close to tell if one is within that margin. Signs are counted likewise. A percentage is null where the mean size is within the margin. Agreement between methods doesn't show that they're right.", "quantities": [{"quantity": "F 1s binding energy from the clean face's vacuum level, in eV", "methods_and_checks": ["Plane-wave PAW DFT in VASP 6.6.1, as the difference of total energies with and without a core hole, corrected on a surface for the hole's periodic images. Each functional takes the same structure, which r²SCAN+rVV10 in our DFT code relaxed, mostly from a learned potential's proposal. Each element's binding energies are tied to one measured line, so the functionals' agreement on their size shows little, and it's their changes between members that test them. The runs have a frozen core, and on our test molecules r²SCAN's 2p shifts of Al, Si, P and S were on average 6 to 7% larger than all-electron PySCF's, by up to 0.6 eV, and some metals' were off by as large a share or more. A small shift whose initial- and final-state parts nearly cancel can be off by a larger one. A member with unlike atoms of an element gives the sort that its note names. Unless the quantity names an element, that atom can be of another element from one member to the next, as the one that binds comes first. Outside metals each face has its own zero, its vacuum level, so a change of binding energy between faces includes that of their potentials, and spectra wouldn't show it as it stands. Members can differ in their site and coverage, and their own records have the known errors."], "members": [{"member": "AlN(0001), with NH₂ on three in four of the top Al atoms and NH₃ on the rest", "note": "1s of F, bonded to Al of the surface; its own record has a doubt; its sort is unchecked against measurements", "r²SCAN": 689.65, "HSE06": 689.5, "PBEsol": 689.61}, {"member": "β-Si₃N₄(0001) with 6.0 NH₂ and 6.0 NH per nm²", "note": "1s of F, bonded to Si of the surface; its sort is unchecked against measurements", "r²SCAN": 689.93, "HSE06": 689.82, "PBEsol": 689.86}], "agreement": {"margin": 0.1, "all methods": {"on_each_member's_sign": {"agree": 2, "disagree": 0}, "on_each_pair's_order": {"agree": 1, "disagree": 0}}, "HSE06 against r²SCAN": {"on_each_member's_sign": {"agree": 2, "disagree": 0}, "on_each_pair's_order": {"agree": 1, "disagree": 0}, "mean_difference": -0.13, "mean_absolute_difference_as_percent_of_the_mean_size": 0.0, "mean_absolute_difference_in_changes_between_members_as_percent_of_their_mean_size": 14.3}, "PBEsol against r²SCAN": {"on_each_member's_sign": {"agree": 2, "disagree": 0}, "on_each_pair's_order": {"agree": 1, "disagree": 0}, "mean_difference": -0.055, "mean_absolute_difference_as_percent_of_the_mean_size": 0.0, "mean_absolute_difference_in_changes_between_members_as_percent_of_their_mean_size": 10.7}}}, {"quantity": "shift from free F2's F bonded to F, in eV", "methods_and_checks": ["Plane-wave PAW DFT in VASP 6.6.1, as the difference of total energies with and without a core hole, corrected on a surface for the hole's periodic images. Each functional takes the same structure, which r²SCAN+rVV10 in our DFT code relaxed, mostly from a learned potential's proposal. Each element's binding energies are tied to one measured line, so the functionals' agreement on their size shows little, and it's their changes between members that test them. The runs have a frozen core, and on our test molecules r²SCAN's 2p shifts of Al, Si, P and S were on average 6 to 7% larger than all-electron PySCF's, by up to 0.6 eV, and some metals' were off by as large a share or more. A small shift whose initial- and final-state parts nearly cancel can be off by a larger one. A member with unlike atoms of an element gives the sort that its note names. Unless the quantity names an element, that atom can be of another element from one member to the next, as the one that binds comes first. Outside metals each face has its own zero, its vacuum level, so a change of binding energy between faces includes that of their potentials, and spectra wouldn't show it as it stands. Members can differ in their site and coverage, and their own records have the known errors."], "members": [{"member": "AlN(0001), with NH₂ on three in four of the top Al atoms and NH₃ on the rest", "note": "1s of F, bonded to Al of the surface; counted from free F2's F bonded to F; its own record has a doubt; its sort is unchecked against measurements", "r²SCAN": -7.1, "HSE06": -7.23, "PBEsol": -7.23}, {"member": "β-Si₃N₄(0001) with 6.0 NH₂ and 6.0 NH per nm²", "note": "1s of F, bonded to Si of the surface; counted from free F2's F bonded to F; its sort is unchecked against measurements", "r²SCAN": -6.82, "HSE06": -6.91, "PBEsol": -6.98}, {"member": "TiN(111), with a full layer of NH in the places of the next N", "note": "1s of F, bonded to Ti of the surface; counted from free F2's F bonded to F; its sort is unchecked against measurements", "r²SCAN": -10.42, "RPBE": -10.53, "PBEsol": -10.45}], "agreement": {"margin": 0.1, "all methods": {"on_each_member's_sign": {"agree": 3, "disagree": 0}, "on_each_pair's_order": {"agree": 3, "disagree": 0}}, "PBEsol against r²SCAN": {"on_each_member's_sign": {"agree": 3, "disagree": 0}, "on_each_pair's_order": {"agree": 3, "disagree": 0}, "mean_difference": -0.107, "mean_absolute_difference_as_percent_of_the_mean_size": 1.3, "mean_absolute_difference_in_changes_between_members_as_percent_of_their_mean_size": 3.6}, "HSE06 against r²SCAN": {"on_each_member's_sign": {"agree": 2, "disagree": 0}, "on_each_pair's_order": {"agree": 1, "disagree": 0}, "mean_difference": -0.11, "mean_absolute_difference_as_percent_of_the_mean_size": 1.6, "mean_absolute_difference_in_changes_between_members_as_percent_of_their_mean_size": 14.3}}}, {"quantity": "shift from the substrate's own line, of a surface atom that the species has changed, in eV", "methods_and_checks": ["Plane-wave PAW DFT in VASP 6.6.1, as the difference of total energies with and without a core hole, corrected on a surface for the hole's periodic images. Each functional takes the same structure, which r²SCAN+rVV10 in our DFT code relaxed, mostly from a learned potential's proposal. Each element's binding energies are tied to one measured line, so the functionals' agreement on their size shows little, and it's their changes between members that test them. The runs have a frozen core, and on our test molecules r²SCAN's 2p shifts of Al, Si, P and S were on average 6 to 7% larger than all-electron PySCF's, by up to 0.6 eV, and some metals' were off by as large a share or more. A small shift whose initial- and final-state parts nearly cancel can be off by a larger one. A member with unlike atoms of an element gives the sort that its note names. Unless the quantity names an element, that atom can be of another element from one member to the next, as the one that binds comes first. Outside metals each face has its own zero, its vacuum level, so a change of binding energy between faces includes that of their potentials, and spectra wouldn't show it as it stands. Members can differ in their site and coverage, and their own records have the known errors."], "members": [{"member": "AlN(0001), with NH₂ on three in four of the top Al atoms and NH₃ on the rest", "note": "2p3/2 of surface Al bonded to 3 N, and to F of the species; its own record has a doubt; its sort is unchecked against measurements. Its polar slab has a field that, by a PBEsol test of one ending, lowers the top's lines against the substrate's own by roughly 0.55 eV, which can be most of a shift.", "r²SCAN": 0.13, "HSE06": 0.15, "PBEsol": 0.13}, {"member": "β-Si₃N₄(0001) with 6.0 NH₂ and 6.0 NH per nm²", "note": "2p3/2 of surface Si bonded to 3 N, and to F of the species; its sort is unchecked against measurements", "r²SCAN": 0.74, "HSE06": 0.75, "PBEsol": 0.7}, {"member": "TiN(111), with a full layer of NH in the places of the next N", "note": "2p3/2 of surface Ti bonded to 3 N, and to 2 F of the species; its sort is unchecked against measurements", "r²SCAN": 1.56, "RPBE": 1.37, "PBEsol": 1.3}], "agreement": {"margin": 0.1, "all methods": {"on_each_member's_sign": {"agree": 3, "disagree": 0}, "on_each_pair's_order": {"agree": 3, "disagree": 0}}, "PBEsol against r²SCAN": {"on_each_member's_sign": {"agree": 3, "disagree": 0}, "on_each_pair's_order": {"agree": 3, "disagree": 0}, "mean_difference": -0.1, "mean_absolute_difference_as_percent_of_the_mean_size": 12.3, "mean_absolute_difference_in_changes_between_members_as_percent_of_their_mean_size": 18.2}, "HSE06 against r²SCAN": {"on_each_member's_sign": {"agree": 2, "disagree": 0}, "on_each_pair's_order": {"agree": 1, "disagree": 0}, "mean_difference": 0.015, "mean_absolute_difference_as_percent_of_the_mean_size": 3.4, "mean_absolute_difference_in_changes_between_members_as_percent_of_their_mean_size": 1.6}}}]}